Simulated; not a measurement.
{"material": "Ir(111) on SiO₂(110) (rutile structure)", "family": "metal films on oxides and halides", "design": {"metal": "Ir(111)", "substrate": "r-SiO2(110)"}, "interface": "Ir(111) on SiO₂(110) (rutile structure)", "metal_structure": "fcc", "model": "A clean film on a clean face, at 0 K. It is strained to a common cell with at least six of its atoms to a layer, and never to a smaller one or a multiple of that, even where the two lattices match, so it usually meets the face at many different sites. The work of adhesion is the work to part them, or twice the metal's surface energy if that is less. The contact angle follows from it by the Young–Dupré equation.", "method": "r²SCAN+rVV10 with PAW at 450 eV, in the DFT code. The learned potential PET-MAD searched for the face's reconstruction and the film's placing, and DFT relaxed the lowest that it found, with the ceramic's lower half held and the film's outer layers rigid. There is no dipole correction. The ceramic's surface energy is the mean for slabs of six and of seven layers, which give 1.68 and 1.69 J/m², by r²SCAN+rVV10, with its own PAW datasets and a smooth cutoff centred on 540 eV. Those two had every atom free, 0.05 eV of smearing and a dipole correction. Each material's crystal, the ceramic's surface energy, the metal's and an insulator's band edges were calculated once beforehand, and aren't among this design's timed runs. The crystals and edges are from the DFT code, and a surface energy whose method isn't given above is from the DFT code.", "check_against_measurements": {"summary": "The work of adhesion was compared with published wetting, mostly read at second hand (Harding 1970, Ogino 1973, Li 1992, Gladkikh 2015, and others). Nearly all is of liquid drops, whose works were divided by 0.78, the median ratio of the liquids' measured tensions to the calculated surface energies. On 46 pairs, changes were 0.73 J/m² off, against 0.84 for predicting none, but changes of substrate alone were no better than predicting none, and Fe, Co and Ni on silica came out about 1 J/m² too low. So the least change is supported only for a change of metal. A single contact angle, fitted to all pairs, does better, at 0.60. Pairs that reacted in the laboratory were left out, though some are allowed here, such as Ti on MgO. The angle was not scored, and the height and the barrier are unchecked. Three pairs that were found later, on Y₂O₃ and BaTiO₃, were missed by 0.4 to 0.6 J/m², and leave those figures nearly as they are. Only 16 of the listed crystals were compared, so the rest are unchecked, as are films of Sb, Bi and compounds.", "properties": {"work of adhesion": {"bar": "missed, with an error in a change of 0.73 J/m² where at most 0.45 was allowed, and 73% of signs right where 80% were needed", "least_change_taken_as_resolved": "0.8 J/m²"}}, "failed": {"a work of adhesion's change between two substrates": "an error in a change of 0.68 J/m², against a bar of 0.45 and 0.60 for predicting no change"}}, "known_limit": "The work to part is the strained film's, while the metal's surface energy is the unstrained one. The contact angle, the cap on the work of adhesion and any interface energy therefore mix the two, and may be biased where the strain changes the film's area by over 5%, as it does in this cell. The size of that bias wasn't calculated.", "caution": "Some of these results are doubtful; see the notes after them.", "work_of_adhesion_J_per_m2": 1.02, "work_to_part_J_per_m2": 1.02, "work_to_part_before_sides_relax_J_per_m2": 1.49, "work_to_part_by_PET_MAD_J_per_m2": 0.52, "given_back_as_sides_relax_J_per_m2": {"film": 0.06, "ceramic": 0.41}, "contact_angle_degrees": 130, "metal_surface_energy_J_per_m2": 2.91, "ceramic_surface_energy_mean_of_both_faces_J_per_m2": 1.68, "first_layer_above_highest_ceramic_atom_angstrom": 2.07, "first_layer_to_nearest_ceramic_atom": {"Ir–O": {"least_angstrom": 2.1, "mean_angstrom": 2.68, "film_atoms": 14, "film_atoms_near_the_least": 6, "near_means_within_angstrom": 0.35}, "Ir–Si": {"least_angstrom": 3.35, "mean_angstrom": 3.44, "film_atoms": 14, "film_atoms_near_the_least": 14, "near_means_within_angstrom": 0.35}}, "in_the_top_angstrom_of_a_cell_of_the_bare_face": "1 O and 1 Si", "area_angstrom2": 94.5, "film_principal_strains": [0.0677, -0.0067], "angle_as_laid_between_film_shortest_in_plane_bond_and_face_shortest_repeat_degrees": 8.4, "k_mesh": [3, 3, 1], "electron_barrier_with_HSE06_edges_eV": 3.3, "ceramic_HSE06_gap_on_its_mesh_eV": 7.74, "barrier_range_over_the_middle_atoms_eV": 2.52, "barrier_definition": "The bulk's HSE06 conduction edge, lined up on the electrostatic potential at the slab's middle atoms, less the slab's r²SCAN+rVV10 Fermi level. The range is the span of those atoms' line-ups. That span is between single sites of a thin, relaxed slab, and isn't the mean's error. In 173 test designs the innermost atoms alone moved the mean by at most about 0.25 eV.", "bulk_HSE06_and_r2SCAN_edges_seconds_on_16_CPUs": 4, "crystals": ["SiO₂ is indexed in P42/mnm, with a = 4.175 Å, c = 2.668 Å, as DFT relaxed it. It started from the Crystallography Open Database's entry 9005796, which PET-MAD relaxed first."], "structure_relaxed_by_PET_MAD": {"cell_angstrom": [[-5.905, 8.004, 0.0], [-5.905, -8.004, 0.0], [0.0, 0.0, 28.021]], "elements": ["O", "O", "O", "O", "O", "O", "Si", "Si", "Si", "Si", "Si", "Si", "O", "O", "O", "O", "O", "O", "O", "O", "O", "O", "O", "O", "Si", "Si", "Si", "Si", "Si", "Si", "O", "O", "O", "O", "O", "O", "O", "O", "O", "O", "O", "O", "Si", "Si", "Si", "Si", "Si", "Si", "O", "O", "O", "O", "O", "O", "O", "O", "O", "O", "O", "O", "Si", "Si", "Si", "Si", "Si", "Si", "O", "O", "O", "O", "O", "O", "O", "O", "O", "O", "O", "O", "Si", "Si", "Si", "Si", "Si", "Si", "O", "O", "O", "O", "O", "O", "O", "O", "O", "O", "O", "O", "Si", "Si", "Si", "Si", "Si", "Si", "O", "O", "O", "O", "O", "O", "Ir", "Ir", "Ir", "Ir", "Ir", "Ir", "Ir", "Ir", "Ir", "Ir", "Ir", "Ir", "Ir", "Ir", "Ir", "Ir", "Ir", "Ir", "Ir", "Ir", "Ir", "Ir", "Ir", "Ir", "Ir", "Ir", "Ir", "Ir", "Ir", "Ir", "Ir", "Ir", "Ir", "Ir", "Ir", "Ir", "Ir", "Ir", "Ir", "Ir", "Ir", "Ir", "Ir", "Ir", "Ir", "Ir", "Ir", "Ir", "Ir", "Ir", "Ir", "Ir", "Ir", "Ir", "Ir", "Ir"], "positions_angstrom": [[-2.952, 2.665, 5.5], [-8.857, -2.671, 5.5], [-2.952, -0.003, 5.5], [-8.857, -0.003, 5.5], [-8.857, 2.665, 5.5], [-2.952, -2.671, 5.5], [-2.952, 3.999, 6.499], [-8.857, -1.337, 6.499], [-2.952, 1.331, 6.499], [-8.857, 1.331, 6.499], [-8.857, 3.999, 6.499], [-2.952, -1.337, 6.499], [-4.816, 4.0, 6.539], [-10.72, -1.336, 6.539], [-4.816, 1.332, 6.539], [-10.72, 1.332, 6.539], [-4.816, -4.004, 6.539], [-4.816, -1.336, 6.539], [-6.993, -4.004, 6.538], [-6.993, -1.336, 6.538], [-1.088, 1.332, 6.538], [-6.993, 1.332, 6.538], [-6.993, 4.0, 6.538], [-1.088, -1.336, 6.538], [-5.904, -5.338, 6.781], [-5.904, -2.67, 6.781], [-5.904, 8.002, 6.781], [-5.904, -0.002, 6.781], [-5.904, 2.666, 6.781], [-5.904, 5.334, 6.781], [-2.952, 2.667, 7.809], [-8.857, -2.669, 7.809], [-2.952, -0.001, 7.809], [-8.857, -0.001, 7.809], [-8.857, 2.667, 7.809], [-2.952, -2.669, 7.809], [-5.905, -5.336, 8.478], [-5.905, -2.668, 8.478], [-5.905, 8.003, 8.478], [-5.905, -0.001, 8.478], [-5.905, 2.667, 8.478], [-5.905, 5.335, 8.478], [-5.905, -4.002, 9.617], [-5.905, -1.334, 9.617], [-5.905, -6.67, 9.617], [-5.905, 1.334, 9.617], [-5.905, 4.002, 9.617], [-5.905, 6.67, 9.617], [-7.711, -4.002, 9.617], [-7.711, -1.334, 9.617], [-1.806, 1.334, 9.617], [-7.711, 1.334, 9.617], [-7.711, 4.002, 9.617], [-1.806, -1.334, 9.617], [-4.099, 4.002, 9.617], [-10.004, -1.334, 9.617], [-4.099, 1.334, 9.617], [-10.004, 1.334, 9.617], [-4.099, -4.002, 9.617], [-4.099, -1.334, 9.617], [-2.952, 2.668, 9.617], [-8.857, -2.668, 9.617], [-2.952, 0.0, 9.617], [-8.857, -0.0, 9.617], [-8.857, 2.668, 9.617], [-2.952, -2.668, 9.617], [-5.912, -5.34, 10.785], [-5.913, -2.673, 10.779], [-5.903, 8.006, 10.787], [-5.908, -0.001, 10.774], [-5.9, 2.671, 10.777], [-5.898, 5.341, 10.783], [-2.949, 2.667, 11.49], [-8.859, -2.666, 11.491], [-2.949, -0.001, 11.478], [-8.861, 0.003, 11.486], [-8.861, 2.669, 11.469], [-2.952, -2.667, 11.454], [-2.956, 4.0, 12.703], [-8.847, -1.321, 12.701], [-2.969, 1.321, 12.701], [-8.836, 1.353, 12.694], [-8.85, 4.01, 12.676], [-2.97, -1.346, 12.686], [-4.8, 4.006, 12.715], [-10.704, -1.327, 12.73], [-4.806, 1.332, 12.692], [-10.703, 1.338, 12.722], [-4.807, -4.009, 12.696], [-4.812, -1.34, 12.677], [-7.012, -4.005, 12.724], [-7.007, -1.334, 12.702], [-1.106, 1.33, 12.73], [-7.0, 1.337, 12.683], [-7.001, 4.012, 12.683], [-1.104, -1.33, 12.71], [-5.906, -5.34, 12.486], [-5.907, -2.674, 12.476], [-5.904, 8.006, 12.489], [-5.905, -0.001, 12.467], [-5.904, 2.673, 12.475], [-5.905, 5.342, 12.483], [-2.982, 2.655, 13.775], [-8.85, -2.658, 13.774], [-3.011, -0.026, 13.768], [-8.81, 0.026, 13.772], [-8.801, 2.693, 13.758], [-2.978, -2.678, 13.742], [-12.96, 0.842, 16.068], [-15.099, 2.57, 15.971], [-11.349, -3.734, 16.022], [-10.514, 1.978, 16.059], [-12.534, 3.699, 16.045], [-14.701, 5.398, 15.972], [-10.918, -0.853, 16.048], [-10.026, 4.909, 16.03], [-12.146, 6.53, 16.019], [-8.39, 0.229, 15.969], [-13.373, -1.988, 16.073], [-15.519, -0.255, 15.965], [-11.718, 9.472, 16.022], [-8.0, 3.038, 15.978], [-12.452, -0.718, 18.188], [-14.567, 1.05, 18.174], [-16.633, 2.741, 18.153], [-9.918, 0.436, 18.189], [-12.028, 2.164, 18.191], [-14.14, 3.905, 18.163], [-10.335, -2.423, 18.165], [-9.503, 3.307, 18.179], [-11.577, 5.021, 18.156], [-13.717, 6.739, 18.149], [-12.908, -3.648, 18.138], [-9.068, 6.2, 18.182], [-11.152, 7.878, 18.124], [-7.403, 1.538, 18.137], [-11.924, -2.227, 20.308], [-14.033, -0.512, 20.308], [-16.142, 1.203, 20.308], [-9.393, -1.084, 20.308], [-11.502, 0.631, 20.308], [-13.611, 2.346, 20.308], [-15.72, 4.061, 20.308], [-8.972, 1.775, 20.308], [-11.08, 3.49, 20.308], [-13.189, 5.205, 20.308], [-6.441, 2.918, 20.308], [-8.55, 4.633, 20.308], [-10.659, 6.348, 20.308], [-12.768, 8.063, 20.308], [-13.049, 0.822, 22.521], [-15.158, 2.537, 22.521], [-11.362, -3.752, 22.521], [-10.518, 1.965, 22.521], [-12.627, 3.68, 22.521], [-14.736, 5.395, 22.521], [-10.94, -0.893, 22.521], [-10.096, 4.824, 22.521], [-12.205, 6.539, 22.521], [-8.409, 0.25, 22.521], [-13.471, -2.037, 22.521], [-15.58, -0.322, 22.521], [-11.783, 9.397, 22.521], [-7.987, 3.109, 22.521]]}, "structure_relaxed_by_DFT": {"cell_angstrom": [[-5.905, 8.004, 0.0], [-5.905, -8.004, 0.0], [0.0, 0.0, 28.021]], "elements": ["O", "O", "O", "O", "O", "O", "Si", "Si", "Si", "Si", "Si", "Si", "O", "O", "O", "O", "O", "O", "O", "O", "O", "O", "O", "O", "Si", "Si", "Si", "Si", "Si", "Si", "O", "O", "O", "O", "O", "O", "O", "O", "O", "O", "O", "O", "Si", "Si", "Si", "Si", "Si", "Si", "O", "O", "O", "O", "O", "O", "O", "O", "O", "O", "O", "O", "Si", "Si", "Si", "Si", "Si", "Si", "O", "O", "O", "O", "O", "O", "O", "O", "O", "O", "O", "O", "Si", "Si", "Si", "Si", "Si", "Si", "O", "O", "O", "O", "O", "O", "O", "O", "O", "O", "O", "O", "Si", "Si", "Si", "Si", "Si", "Si", "O", "O", "O", "O", "O", "O", "Ir", "Ir", "Ir", "Ir", "Ir", "Ir", "Ir", "Ir", "Ir", "Ir", "Ir", "Ir", "Ir", "Ir", "Ir", "Ir", "Ir", "Ir", "Ir", "Ir", "Ir", "Ir", "Ir", "Ir", "Ir", "Ir", "Ir", "Ir", "Ir", "Ir", "Ir", "Ir", "Ir", "Ir", "Ir", "Ir", "Ir", "Ir", "Ir", "Ir", "Ir", "Ir", "Ir", "Ir", "Ir", "Ir", "Ir", "Ir", "Ir", "Ir", "Ir", "Ir", "Ir", "Ir", "Ir", "Ir"], "positions_angstrom": [[-2.952, 2.665, 5.5], [-8.857, -2.671, 5.5], [-2.952, -0.003, 5.5], [-8.857, -0.003, 5.5], [-8.857, 2.665, 5.5], [-2.952, -2.671, 5.5], [-2.952, 3.999, 6.499], [-8.857, -1.337, 6.499], [-2.952, 1.331, 6.499], [-8.857, 1.331, 6.499], [-8.857, 3.999, 6.499], [-2.952, -1.337, 6.499], [-4.816, 4.0, 6.539], [-10.72, -1.336, 6.539], [-4.816, 1.332, 6.539], [-10.72, 1.332, 6.539], [-4.816, -4.004, 6.539], [-4.816, -1.336, 6.539], [-6.993, -4.004, 6.538], [-6.993, -1.336, 6.538], [-1.088, 1.332, 6.538], [-6.993, 1.332, 6.538], [-6.993, 4.0, 6.538], [-1.088, -1.336, 6.538], [-5.904, -5.338, 6.781], [-5.904, -2.67, 6.781], [-5.904, 8.002, 6.781], [-5.904, -0.002, 6.781], [-5.904, 2.666, 6.781], [-5.904, 5.334, 6.781], [-2.952, 2.667, 7.809], [-8.857, -2.669, 7.809], [-2.952, -0.001, 7.809], [-8.857, -0.001, 7.809], [-8.857, 2.667, 7.809], [-2.952, -2.669, 7.809], [-5.905, -5.336, 8.478], [-5.905, -2.668, 8.478], [-5.905, 8.003, 8.478], [-5.905, -0.001, 8.478], [-5.905, 2.667, 8.478], [-5.905, 5.335, 8.478], [-5.905, -4.002, 9.617], [-5.905, -1.334, 9.617], [-5.905, -6.67, 9.617], [-5.905, 1.334, 9.617], [-5.905, 4.002, 9.617], [-5.905, 6.67, 9.617], [-7.711, -4.002, 9.617], [-7.711, -1.334, 9.617], [-1.806, 1.334, 9.617], [-7.711, 1.334, 9.617], [-7.711, 4.002, 9.617], [-1.806, -1.334, 9.617], [-4.099, 4.002, 9.617], [-10.004, -1.334, 9.617], [-4.099, 1.334, 9.617], [-10.004, 1.334, 9.617], [-4.099, -4.002, 9.617], [-4.099, -1.334, 9.617], [-2.952, 2.668, 9.617], [-8.857, -2.668, 9.617], [-2.952, 0.0, 9.617], [-8.857, 0.0, 9.617], [-8.857, 2.668, 9.617], [-2.952, -2.668, 9.617], [-5.907, -5.341, 10.766], [-5.908, -2.673, 10.765], [-5.905, 8.006, 10.77], [-5.905, -0.002, 10.75], [-5.904, 2.671, 10.765], [-5.903, 5.343, 10.764], [-2.946, 2.663, 11.416], [-8.86, -2.665, 11.415], [-2.942, -0.006, 11.416], [-8.87, 0.006, 11.415], [-8.866, 2.671, 11.415], [-2.951, -2.668, 11.411], [-2.958, 3.999, 12.615], [-8.844, -1.321, 12.615], [-2.974, 1.318, 12.619], [-8.831, 1.35, 12.618], [-8.851, 4.008, 12.614], [-2.976, -1.348, 12.621], [-4.777, 4.007, 12.612], [-10.686, -1.327, 12.643], [-4.786, 1.323, 12.592], [-10.687, 1.341, 12.653], [-4.792, -4.008, 12.628], [-4.797, -1.334, 12.598], [-7.033, -4.009, 12.627], [-7.03, -1.326, 12.596], [-1.122, 1.326, 12.655], [-7.02, 1.331, 12.589], [-7.02, 4.013, 12.613], [-1.121, -1.337, 12.65], [-5.908, -5.336, 12.531], [-5.913, -2.668, 12.544], [-5.904, 8.003, 12.538], [-5.908, 0.0, 12.5], [-5.901, 2.668, 12.553], [-5.901, 5.336, 12.534], [-2.985, 2.655, 13.672], [-8.844, -2.659, 13.666], [-3.017, -0.024, 13.68], [-8.805, 0.022, 13.674], [-8.791, 2.689, 13.684], [-2.996, -2.681, 13.69], [-12.935, 0.813, 15.806], [-15.065, 2.572, 15.766], [-11.358, -3.756, 15.708], [-10.52, 1.93, 15.801], [-12.477, 3.698, 15.75], [-14.674, 5.394, 15.762], [-10.904, -0.853, 15.777], [-9.975, 4.938, 15.769], [-12.138, 6.446, 15.693], [-8.346, 0.22, 15.76], [-13.332, -1.958, 15.824], [-15.493, -0.261, 15.747], [-11.691, 9.498, 15.689], [-8.001, 2.992, 15.738], [-12.438, -0.721, 17.933], [-14.56, 1.024, 17.906], [-16.641, 2.737, 17.878], [-9.903, 0.429, 17.919], [-12.017, 2.173, 17.92], [-14.126, 3.88, 17.897], [-10.336, -2.446, 17.88], [-9.496, 3.287, 17.899], [-11.554, 5.029, 17.876], [-13.695, 6.719, 17.88], [-12.898, -3.646, 17.867], [-9.055, 6.189, 17.91], [-11.169, 7.876, 17.836], [-7.374, 1.543, 17.864], [-11.914, -2.238, 20.033], [-14.023, -0.523, 20.033], [-16.132, 1.192, 20.033], [-9.384, -1.095, 20.033], [-11.492, 0.62, 20.033], [-13.601, 2.335, 20.033], [-15.71, 4.05, 20.033], [-8.962, 1.764, 20.033], [-11.071, 3.479, 20.033], [-13.18, 5.194, 20.033], [-6.431, 2.907, 20.033], [-8.54, 4.622, 20.033], [-10.649, 6.337, 20.033], [-12.758, 8.052, 20.033], [-13.039, 0.811, 22.246], [-15.148, 2.526, 22.246], [-11.352, -3.763, 22.246], [-10.508, 1.954, 22.246], [-12.617, 3.669, 22.246], [-14.726, 5.384, 22.246], [-10.93, -0.904, 22.246], [-10.087, 4.813, 22.246], [-12.196, 6.528, 22.246], [-8.4, 0.239, 22.246], [-13.461, -2.048, 22.246], [-15.57, -0.333, 22.246], [-11.774, 9.386, 22.246], [-7.978, 3.098, 22.246]]}, "notes_on_the_results": {"warnings": ["The film lies on a thinner slab than the surface energy is for, and wasn't tried on a thicker one."]}, "run_times": ["search of a film's placings with PET-MAD (164 atoms): 83 s on 16 vCPUs (AMD EPYC).", "r²SCAN+rVV10 relaxation of a slab, 5 runs (56 to 164 atoms): 53 to 1,005 s each on 16 vCPUs (AMD EPYC, Intel Xeon).", "r²SCAN+rVV10 levels of a slab (164 atoms): 168 s on 16 vCPUs (AMD EPYC)."]}